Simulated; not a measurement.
{"material": "amorphous Al₄₅Sr₃₃Hf₂₂ oxide", "family": "amorphous high-κ oxides", "design": {"base": "Al", "second": "Hf", "second_percent": 22, "third": "Sr", "third_percent": 33, "fourth": null, "fourth_percent": 0, "nitrogen": 0}, "nominal_atomic_percent": {"Al": 18.4, "Hf": 9.0, "O": 59.1, "Sr": 13.5}, "method": "The learned potential PET-MAD-S 1.6 cooled 6 melts of about 98 atoms (starting temperature 3800 to 4400 K) at 84 to 97 K/ps, with its pressure corrected to DFT's, to 45% of their starting temperature, and then to 300 K in a few ps. r²SCAN+rVV10 then relaxed each glass's atoms and volume at 0 K. Springs kept the hot anions from pairing. So fast a quench leaves more disorder than a real glass has, and the composition may really crystallise or unmix. VASP then calculated the cells in r²SCAN+rVV10 at one k-point, without spin. A learned potential proposes how the ions follow a strain or a field, and directions in which it slides are pinned. That can leave one cell's modulus a fifth too high. The moduli are Voigt's averages, an upper bound. Neighbours are counted within 1.32 times the cation's usual distance to its three nearest anions, and their means are over the cations. The mean bond length averages each kind of bond's median. The formation energy is from the elements' crystals and molecules, with no correction. The electrons' responses are plain r²SCAN's. The spectrum is of independent electrons on a finer mesh, with the empty bands raised by HSE06's shift. Tauc's line is fitted where α is 30,000 to 200,000 per cm, and no gap is given where it ends well below the cells' lowest transitions. The index is at 633 nm, from ε∞ in a finite field, with that spectrum's dispersion.", "check_against_measurements": {"summary": "Against measurements on dense films and bulk glasses of oxides and oxynitrides, this method's mean error, and its root-mean-square error in a change, were: density 1% low and 5% (45 cases); Young's modulus 18% low and 21% (29 cases); index 1% high and 3% (34 cases); dielectric constant κ 3% low and 37% (76 cases); Tauc gap 13% low and 23% (31 cases, and 1 with no value). Over amorphous materials of all sorts, they were 1% high and 2% for 50 bond lengths, and 1% high and 13% for 53 coordination numbers. No formation energy or thermal conductivity was compared.", "properties": {"density": {"bar": "met", "least_change_taken_as_resolved": "12%"}, "Young's modulus": {"bar": "missed, with an error in a change of 21% (23% among films), against a bar of 11% and 64% for predicting no change", "least_change_taken_as_resolved": "26%"}, "refractive index": {"bar": "missed, with an error in a change of 4.1% among films, against a bar of 3.5% and 19% for predicting no change", "least_change_taken_as_resolved": "7%"}, "dielectric constant κ": {"bar": "missed, with an error in a change of 37% (45% among films), against a bar of 15% and 90% for predicting no change", "least_change_taken_as_resolved": "57%"}, "Tauc gap": {"bar": "missed, with an error in a change of 23%, against a bar of 9% and 39% for predicting no change", "least_change_taken_as_resolved": "26%"}, "mean bond length": {"bar": "missed, with an error in a change of 2.7% among films, against a bar of 2% and 22% for predicting no change", "least_change_taken_as_resolved": "4%"}, "mean coordination number": {"bar": "missed, with an error in a change of 13% (15% among films), against a bar of 10% and 69% for predicting no change", "least_change_taken_as_resolved": "17%"}}}, "density_g_per_cm3": {"mean": 5.008, "standard_error": 0.051, "cells": 6}, "youngs_modulus_gpa": {"mean": 95.28, "standard_error": 3.563, "cells": 6}, "refractive_index": {"mean": 1.774, "standard_error": 0.01, "cells": 4}, "static_dielectric_constant": {"mean": 11.617, "standard_error": 0.296, "cells": 4}, "tauc_gap_ev": {"mean": 5.582, "standard_error": 0.057, "cells": 4}, "mean_coordination": {"mean": 5.432, "standard_error": 0.058, "cells": 6}, "mean_bond_length_angstrom": {"mean": 2.199, "standard_error": 0.004, "cells": 6}, "formation_energy_ev_per_atom": {"mean": -3.385, "standard_error": 0.005, "cells": 6}, "neighbours": {"Al": {"O": {"number": 4.102, "median_distance_angstrom": 1.766}}, "Hf": {"O": {"number": 5.623, "median_distance_angstrom": 2.075}}, "O": {"Al": {"number": 1.273, "median_distance_angstrom": 1.766}, "Hf": {"number": 0.856, "median_distance_angstrom": 2.075}, "Sr": {"number": 1.632, "median_distance_angstrom": 2.6}}, "Sr": {"O": {"number": 7.1, "median_distance_angstrom": 2.6}}}, "spectrum": {"note": "Near and below the gap it includes the defect states that so fast a quench leaves.", "photon_energy_ev": [4.6, 5.1, 5.6, 6.1, 6.6, 7.1, 7.6, 8.1, 8.6], "epsilon_2": [0.0, 0.009, 0.062, 0.183, 0.497, 1.074, 1.814, 2.693, 3.196]}, "notes_on_the_results": {"remarks": ["HSE06's highest filled and lowest empty levels at Γ, which may be a defect's, lie 4.78, 5.17, 5.10, 4.90 eV apart in the cells. It puts the six levels on each side of the gap 1.11 eV further apart, on average, than r²SCAN does.", "Tauc's line is fitted to the cells' mean r²SCAN spectrum of independent electrons, raised by that much, where α is 30,000 to 200,000 cm⁻¹. α first reaches 10,000 cm⁻¹ at 5.70 eV and 100,000 cm⁻¹ at 6.80 eV.", "The cells' own indices are 1.765, 1.759, 1.802, 1.771, and those cells' mean density is 5.038 g/cm³."]}, "run_times": ["melt and quench on the learned potential PET-MAD-S 1.6 (with VASP's single points, to correct its pressure), 6 runs (97 to 100 atoms): 6,326 to 8,059 s each on 4 vCPUs (AMD EPYC).", "r²SCAN+rVV10 relaxation in VASP, 6 runs (97 to 100 atoms): 188 to 840 s each on 16 vCPUs (AMD EPYC, Intel Xeon).", "r²SCAN response to a field in VASP, 4 runs (98 to 100 atoms): 892 to 1,759 s each on 16 vCPUs (AMD EPYC, Intel Xeon).", "r²SCAN+rVV10 force constants in VASP, 4 runs (98 to 100 atoms): 432 to 800 s each on 16 vCPUs (AMD EPYC, Intel Xeon).", "r²SCAN+rVV10 elastic constants in VASP, 6 runs (97 to 100 atoms): 815 to 2,261 s each on 16 vCPUs (AMD EPYC, Intel Xeon).", "HSE06 levels in VASP, 4 runs (98 to 100 atoms): 155 to 188 s each on 16 vCPUs (AMD EPYC, Intel Xeon).", "r²SCAN optical spectrum in VASP, 4 runs (98 to 100 atoms): 323 to 684 s each on 16 vCPUs (AMD EPYC)."]}